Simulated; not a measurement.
{"formula": "C2H8NO5P", "space_group": "P2_1/c", "property": "Bader charges", "method": {"name": "r²SCAN+rVV10, with Bader's analysis of the density", "program": "our DFT code", "known_error": "In our tests on over 100 crystals, our DFT code's and VASP's mean charges of an element differed by 0.01 e in the median, and by about 0.3 e at most, in perchlorates, where our DFT code's match a calculation with all the electrons."}, "notes": ["Sites are numbered by element in the order of the structure's list, and are given only where an element's atoms differ by 0.05 e or more.", "A Bader charge is not an oxidation state: in a salt it's usually smaller, and in an alloy it also counts how the atoms share the space.", "Our own script averages the atoms' charges, and gives any maximum of the density on a bond between two like atoms of a non-metal or metalloid to those atoms.", "The remaining notes are on the crystal's structure and ground state.", "In a crystal of molecules, the gap in r²SCAN+rVV10 was typically 35 to 45% narrower than by G₀W₀ in our tests."], "values": {"mean_charges_e": {"C": 0.52, "H": 0.44, "P": 3.66, "O": -1.41, "N": -1.19}, "charges_of_unlike_sites_e": {"C1": 1.69, "C2": -0.65, "H1": 0.66, "H2": 0.11, "H3": 0.51, "H4": 0.51, "H5": 0.07, "H6": 0.52, "H7": 0.5, "H8": 0.66, "O1": -1.24, "O2": -1.53, "O3": -1.53, "O4": -1.26, "O5": -1.48}, "mean_basin_volumes_Å3": {"C": 7.6, "H": 3.1, "P": 3.5, "O": 17.0, "N": 15.9}}, "structure": {"cell": {"a": 7.041, "b": 9.86, "c": 8.816, "beta": 100.4}, "sites": [["C", "4e", 0.1562, 0.1747, 0.4746], ["C", "4e", 0.1802, 0.1854, 0.0413], ["H", "4e", 0.0318, 0.5592, 0.1534], ["H", "4e", 0.0485, 0.1514, 0.0783], ["H", "4e", 0.1793, 0.6491, 0.7697], ["H", "4e", 0.2885, 0.7422, 0.4042], ["H", "4e", 0.3005, 0.1837, 0.1386], ["H", "4e", 0.3006, 0.5854, 0.93], ["H", "4e", 0.4242, 0.6583, 0.8092], ["H", "4e", 0.4587, 0.5969, 0.5823], ["P", "4e", 0.2293, 0.0645, 0.8976], ["O", "4e", 0.0228, 0.6484, 0.0942], ["O", "4e", 0.0644, 0.0655, 0.7631], ["O", "4e", 0.273, 0.5714, 0.4773], ["O", "4e", 0.2914, 0.0962, 0.4786], ["O", "4e", 0.4164, 0.1199, 0.8424], ["N", "4e", 0.2997, 0.6645, 0.8535]], "relaxed_in": "r²SCAN+rVV10", "starting_structure": "a measured one from the Crystallography Open Database"}, "ground_state": {"method": "r²SCAN+rVV10", "program": "our DFT code", "energy_above_hull_meV_per_atom": 91, "magnetic_order": "none"}, "notes_on_the_results": {"notes": ["The basins leave out 4% of the cell, where the density is under 0.001 electrons per bohr³.", "The remaining notes are on the crystal's structure and ground state.", "Its volume ends 6% smaller than in the measured structure from which it began. The calculation leaves out thermal and zero-point expansion."]}, "run_times": {"this_property": ["Our DFT code, r²SCAN+rVV10 single point with Bader charges (68 atoms, 72 k-points): 48 s on 16 vCPUs (AMD EPYC)."]}}